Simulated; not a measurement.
{"formula": "Na2AgAlAs2", "space_group": "Ibam", "property": "effective masses", "method": {"name": "r²SCAN without spin–orbit coupling or phonons, as the bare bands' conductivity masses, averaged over each edge's carriers at 300 K", "program": "The DFT code and BoltzTraP2 26.3.1", "known_error": "In our tests against HSE06 with spin–orbit coupling, r²SCAN's mean masses were 8% off for the electrons of 12 semiconductors and 13% off for the holes of nine, which were mostly too light."}, "notes": ["A carrier's mass is the harmonic mean over directions.", "The distance to the next band is the least at one k-point, among the states within 0.1 eV of the edge."], "structure": {"cell": {"a": 5.884, "b": 14.101, "c": 6.111}, "sites": [["Na", "8j", 0.2135, 0.1752, 0], ["Ag", "4a", 0, 0, 0.25], ["Al", "4b", 0.5, 0, 0.25], ["As", "8j", 0.2094, 0.3885, 0]], "relaxed_in": "r²SCAN", "starting_structure": "a calculated one, made by putting other elements into a structure from the Materials Project or the Crystallography Open Database and relaxing it with the learned potential PET-OMat"}, "values": {"electron_mass_mₑ": 0.14, "electron_masses_by_direction_mₑ": {"along c": 0.1, "along b": 0.14, "along a": 0.19}, "electron_density_of_states_mass_mₑ": 0.13, "effective_density_of_conduction_states_at_300_K_per_cm3": 1.2e+18, "conduction_bottom_at": "Γ", "distance_to_the_next_conduction_band_eV": 0.75, "hole_mass_mₑ": 0.32, "hole_masses_by_direction_mₑ": {"along c": 0.15, "along a": 0.44, "along b": 2.4}, "hole_density_of_states_mass_mₑ": 0.48, "effective_density_of_valence_states_at_300_K_per_cm3": 8.4e+18, "valence_top_at": "Γ", "distance_to_the_next_valence_band_eV": 0.45}, "ground_state": {"method": "r²SCAN", "program": "dft", "energy_above_hull_meV_per_atom": 0, "magnetic_order": "none"}, "notes_on_the_results": {"notes": ["The remaining notes are on the crystal's structure and ground state.", "At its size, the gap in r²SCAN is typically 20 to 40% too narrow, by our tests, and can be under half the real one."]}, "run_times": {"this_property": ["r²SCAN single point with band energies (12 atoms, 96 k-points, bands at 40 k-points): 17 s on 4 vCPUs (Intel Xeon).", "r²SCAN single point with band energies, 5 runs (12 atoms, 96 k-points): from 11 s (bands at 252 k-points) to 20 s (bands at 320 k-points) on 16 vCPUs, summing to 80 s.", "BoltzTraP2, band interpolation and Boltzmann transport (12 atoms, 3 bands, 653 irreducible k-points): 23 s on 4 vCPUs (AMD EPYC).", "Together these used 24 vCPU-minutes."]}}